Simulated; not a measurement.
{"formula": "KDyS2", "space_group": "R-3m", "property": "Seebeck coefficient against doping and temperature", "of": {"carriers": "holes"}, "method": {"name": "Boltzmann equation at a constant relaxation time, on HSE06's bands without spin–orbit coupling, as our own script fitted them to its levels and r²SCAN's", "program": "Our DFT code and BoltzTraP2 26.3.1", "known_error": "In our only tests with gaps over 1 eV in r²SCAN, on three oxides and TiCoSb, whose gaps reach 2.2 eV, it fell short of all 14 measured coefficients, typically by a third. Those tests were with spin–orbit coupling."}, "notes": ["BoltzTraP2 interpolated the bands from 273 k-points that symmetry leaves distinct, and misses further points near the edges by about 1 meV.", "Each mass is that of one parabolic band with as many holes and the same conductivity or Seebeck coefficient.", "The values without an axis are for grains of all orientations side by side.", "While one sign of carrier conducts, the coefficient depends on how the relaxation time changes with energy, and not on its length. The second set of values has scattering in proportion to the density of states, which in doped crystals missed measurements by more, nearly always falling short, and sometimes had the wrong sign.", "Doping only moves the Fermi level in the static crystal's bands, which is crude at 10²¹ per cm³. Phonon drag and polarons are left out, and whether the crystal can be so doped or so heated isn't calculated.", "The remaining notes are on the crystal's structure and ground state.", "Dy is calculated as trivalent, with its 4f electrons held in the core, so their moment and levels are left out. Its PAW file is pslibrary's, regenerated with an added f projector that was set by agreement with VASP.", "The gap in r²SCAN+rVV10 is usually too narrow, but the 4f levels that are left out, above all Pr's and Tb's, can really lie inside a wide gap, and make the real one narrower still."], "caution": "Some of these results are doubtful; see the notes after them.", "structure": {"cell": {"a": 4.016, "c": 21.791}, "sites": [["K", "3a", 0, 0, 0], ["Dy", "3b", 0, 0, 0.5], ["S", "6c", 0, 0, 0.2347]], "relaxed_in": "r²SCAN+rVV10", "starting_structure": "a measured one from the Crystallography Open Database"}, "values": {"net_doping_per_cm3": [1e+18, 1e+19, 1e+20, 1e+21], "seebeck_coefficient_microvolt_per_K": {"300 K": [558, 362, 178, 42], "600 K": [651, 453, 259, 97], "900 K": [712, 514, 319, 148]}, "seebeck_coefficient_with_scattering_by_density_of_states_microvolt_per_K": {"300 K": [496, 301, 125, 14], "600 K": [590, 392, 200, 37], "900 K": [643, 445, 249, 72]}, "seebeck_coefficient_by_axis_microvolt_per_K": {"a": {"300 K": [561, 364, 180, 41], "600 K": [652, 454, 260, 92], "900 K": [710, 512, 316, 143]}, "c": {"300 K": [528, 331, 142, 76], "600 K": [636, 439, 251, 183], "900 K": [747, 550, 360, 215]}}, "conductivity_over_relaxation_time_1e18_per_ohm_m_s": {"300 K": [0.035, 0.35, 3.4, 26], "600 K": [0.031, 0.3, 3.0, 23], "900 K": [0.025, 0.25, 2.5, 20]}, "conductivity_over_relaxation_time_by_axis_1e18_per_ohm_m_s": {"a": {"300 K": [0.049, 0.49, 4.8, 38], "600 K": [0.043, 0.43, 4.2, 33], "900 K": [0.036, 0.36, 3.5, 28]}, "c": {"300 K": [0.008, 0.079, 0.69, 2.3], "600 K": [0.0054, 0.054, 0.5, 3.8], "900 K": [0.0047, 0.047, 0.46, 4.4]}}, "fermi_level_below_the_valence_band_top_eV": {"300 K": [-0.1, -0.04, 0.03, 0.19], "600 K": [-0.26, -0.14, -0.02, 0.17], "900 K": [-0.46, -0.28, -0.09, 0.13]}, "conductivity_mass_in_electron_masses": {"300 K": [0.8, 0.8, 0.82, 1.1], "600 K": [0.92, 0.93, 0.95, 1.2], "900 K": [1.1, 1.1, 1.1, 1.4]}, "seebeck_mass_in_electron_masses": {"300 K": [1.7, 1.7, 1.7, 1.4], "600 K": [1.7, 1.7, 1.7, 1.7], "900 K": [1.8, 1.8, 1.8, 2.0]}, "highest_power_factor_over_relaxation_time_1e10_W_per_m_K2_s": {"300 K": 11, "600 K": 26, "900 K": 45}, "doping_at_that_power_factor_per_cm3": {"300 K": 2e+20, "600 K": 4e+20, "900 K": 1e+21}, "seebeck_coefficient_at_that_power_factor_microvolt_per_K": {"300 K": 138, "600 K": 159, "900 K": 148}, "gap_of_these_bands_eV": 3.21}, "ground_state": {"method": "r²SCAN+rVV10", "program": "our DFT code", "energy_above_hull_meV_per_atom": 0, "magnetic_order_without_4f_moments": "none"}, "notes_on_the_results": {"notes": ["The bands are r²SCAN's, corrected by a fit to HSE06's own levels at 58 k-points. Near the edges the fit misses a point that is left out of it by about 1 meV, on average.", "The bands have a gap of 3.21 eV, against a gap of 2.66 eV in r²SCAN. The 4f electrons of Dy are held in the core. That leaves out their moments, which would scatter the carriers, and their levels, which may lie in the gap and trap them.", "Within 0.3 eV of their top, the valence bands have maxima at Γ (one valley, shared by 2 bands), at a point near k = (0.13, 0.01, 0.12) (6 valleys, 0.26 eV lower) and at a point near k = (0.04, 0.04, 0) (one valley, 0.29 eV lower). Here k is in the reciprocal axes of the conventional cell. Valleys with a barrier of under 15 meV between them count as one.", "These bands leave out spin–orbit coupling, which our DFT code can't give with the PAW files that we made to hold 4f in the core. It would change the coefficient wherever it splits or moves a band's edge, and may well split the holes', which several bands share. In VASP's r²SCAN, the bands have a gap of 2.62 eV with it, and a gap of 2.68 eV without.", "The highest power factor is sought among the dopings of 10¹⁷ to 10²¹ per cm³ that give the coefficient the carriers' own sign, and leave the Fermi level within 0.5 eV of the gap. At 900 K it is still rising at one of those limits.", "The remaining notes are on the crystal's structure and ground state.", "Learned potentials relaxed some other structures of this formula and put them higher, and DFT didn't calculate them, so one may still be lower."]}, "run_times": {"this_property": ["Our DFT code, r²SCAN single point, 2 runs (4 atoms): 6 s (108 k-points) and 8 s (400 k-points) on 4 vCPUs (AMD EPYC).", "Our DFT code, r²SCAN single point with band energies, 7 runs (4 atoms, 108 k-points): from 5 s (bands at 10 k-points) to 8 s (bands at 122 k-points) on 4 vCPUs, summing to 48 s.", "Gaussian-process model of a hybrid's correction to the bands, 3 runs: 1 s each on 4 vCPUs, summing to 3 s.", "Our DFT code, HSE06 single point with band energies, 2 runs (4 atoms, 50 k-points, light settings): 37 s (bands at 20 k-points) and 68 s (bands at 28 k-points) on 16 vCPUs (AMD EPYC).", "BoltzTraP2, band interpolation and Boltzmann transport (4 atoms, 4 bands, 273 irreducible k-points): 6 s on 4 vCPUs (Intel Xeon).", "BoltzTraP2, band interpolation and search for valleys (4 atoms, 4 bands, 273 irreducible k-points): 4 s on 4 vCPUs (Intel Xeon).", "Together these used 33 vCPU-minutes."]}}